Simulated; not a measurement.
{"material": "amorphous Ga₉₅In₅ oxide", "family": "amorphous oxide semiconductors", "design": {"base": "Ga", "second": "In", "second_percent": 5, "third": null, "third_percent": 0, "fourth": null, "fourth_percent": 0}, "nominal_atomic_percent": {"Ga": 38.0, "In": 2.0, "O": 60.0}, "method": "One cell of this glass, which learned potentials quenched from the melt and DFT then relaxed. One cell's values scatter about the glass's. Springs kept the hot anions from pairing. So fast a quench leaves more disorder than a real glass has, and the composition may really crystallise or unmix. VASP then calculated the cells in r²SCAN+rVV10 at one k-point, without spin. A cell counts as relaxed if no force is over 0.15 eV/Å. A learned potential proposes how the ions follow a strain or a field, and directions in which it slides are pinned. That can leave one cell's modulus a fifth too high. The moduli are Voigt's averages, an upper bound. Neighbours are counted within 1.32 times the cation's usual distance to its three nearest anions, and their means are over the cations. The mean bond length averages each kind of bond's median. The formation energy is from the elements' crystals and molecules, whose runs had their own cutoff and k-meshes, with no correction. The electrons' responses are plain r²SCAN's. The spectrum is of independent electrons on a finer mesh, with the empty bands raised by HSE06's shift. Tauc's line is fitted where α is 30,000 to 200,000 per cm, and no gap is given where it ends well below the cells' lowest transitions. The index is at 633 nm, from ε∞ in a finite field, with that spectrum's dispersion.", "check_against_measurements": {"summary": "Against measurements on dense films and bulk glasses of oxides and oxynitrides, this method's mean error, and its root-mean-square error in a change, were: density 1% low and 5% (45 cases); Young's modulus 18% low and 21% (29 cases); index 1% high and 3% (34 cases); dielectric constant κ 3% low and 37% (76 cases); Tauc gap 13% low and 23% (31 cases, and 1 with no value). Over amorphous materials of all sorts, they were 1% high and 2% for 50 bond lengths, and 1% high and 13% for 53 coordination numbers. No formation energy or thermal conductivity was compared.", "properties": {"density": {"bar": "met", "least_change_taken_as_resolved": "12%"}, "Young's modulus": {"bar": "missed, with an error in a change of 21% (23% among films), against a bar of 11% and 64% for predicting no change", "least_change_taken_as_resolved": "26%"}, "refractive index": {"bar": "missed, with an error in a change of 4.1% among films, against a bar of 3.5% and 19% for predicting no change", "least_change_taken_as_resolved": "7%"}, "dielectric constant κ": {"bar": "missed, with an error in a change of 37% (45% among films), against a bar of 15% and 90% for predicting no change", "least_change_taken_as_resolved": "57%"}, "mean bond length": {"bar": "missed, with an error in a change of 2.7% among films, against a bar of 2% and 22% for predicting no change", "least_change_taken_as_resolved": "4%"}, "mean coordination number": {"bar": "missed, with an error in a change of 13% (15% among films), against a bar of 10% and 69% for predicting no change", "least_change_taken_as_resolved": "17%"}}}, "atoms_in_the_cell": {"Ga": 38, "In": 2, "O": 60}, "density_g_per_cm3": 5.109, "youngs_modulus_gpa": 108.59, "mean_coordination": 4.55, "mean_bond_length_angstrom": 1.895, "formation_energy_ev_per_atom": -1.979, "static_dielectric_constant": 10.151, "refractive_index": 1.87, "bulk_modulus_gpa": 88.034, "shear_modulus_gpa": 41.945, "electronic_dielectric_constant": 3.389, "hse06_gap_between_levels_at_gamma_ev": 3.446, "failures": [], "structure_from_the_learned_potential": {"cubic_cell_side_angstrom": 10.816, "positions_angstrom": {"Ga": [[8.973, 0.591, 4.08], [4.31, 7.528, 2.355], [3.851, 0.361, 10.331], [9.593, 2.057, 8.485], [0.263, 7.898, 8.7], [3.835, 1.041, 5.828], [5.874, 8.914, 8.716], [8.541, 9.861, 9.51], [7.649, 9.018, 6.312], [4.388, 8.77, 5.231], [10.327, 8.163, 0.875], [10.52, 10.061, 6.837], [1.235, 4.706, 9.089], [2.243, 9.029, 0.397], [4.094, 10.722, 2.726], [1.004, 9.997, 3.415], [4.003, 6.227, 10.381], [6.851, 1.721, 1.758], [3.25, 3.533, 0.77], [0.255, 3.366, 1.11], [4.825, 5.627, 5.113], [6.31, 0.96, 8.042], [9.878, 3.41, 4.467], [8.006, 5.889, 5.138], [6.674, 5.94, 7.956], [9.411, 5.265, 9.836], [9.012, 5.594, 2.161], [9.615, 8.322, 4.029], [2.805, 9.933, 7.839], [3.78, 6.786, 7.538], [1.157, 2.453, 6.651], [9.688, 0.686, 0.764], [1.507, 1.966, 3.48], [6.787, 3.297, 9.527], [3.582, 2.617, 8.531], [6.706, 9.413, 3.114], [5.852, 5.05, 2.448], [4.438, 2.835, 3.632]], "In": [[6.776, 3.027, 6.042], [7.078, 7.28, 0.295]], "O": [[6.639, 2.125, 0.019], [10.788, 6.042, 8.676], [5.141, 10.811, 9.101], [2.293, 2.117, 5.226], [4.558, 1.09, 4.101], [5.596, 6.833, 9.628], [2.817, 6.021, 8.946], [2.442, 10.151, 9.667], [7.741, 2.31, 8.034], [2.314, 0.36, 3.055], [5.35, 3.007, 8.383], [3.72, 10.179, 1.009], [6.876, 7.724, 7.498], [8.602, 1.337, 2.16], [9.403, 9.695, 0.446], [6.988, 9.111, 10.189], [4.141, 8.529, 8.048], [8.508, 9.691, 3.322], [0.965, 9.086, 1.812], [3.394, 7.504, 0.76], [10.801, 0.742, 3.905], [6.007, 0.11, 2.283], [4.844, 3.758, 5.153], [9.636, 9.013, 8.249], [6.114, 8.001, 2.072], [3.914, 8.95, 3.442], [9.748, 4.589, 0.825], [3.378, 10.054, 5.996], [5.962, 3.182, 2.618], [2.094, 3.541, 7.935], [0.319, 3.347, 3.047], [8.995, 10.295, 5.793], [7.574, 4.969, 9.35], [7.292, 5.551, 1.478], [3.028, 1.114, 7.587], [10.289, 3.605, 9.233], [0.42, 1.6, 0.852], [3.712, 7.083, 5.648], [5.667, 1.292, 6.363], [9.075, 4.997, 3.911], [0.366, 8.913, 4.717], [6.446, 5.827, 4.21], [4.257, 5.831, 3.114], [3.003, 2.942, 2.488], [1.646, 4.258, 0.128], [3.482, 2.164, 10.349], [8.369, 2.266, 4.744], [8.644, 7.572, 5.393], [9.702, 7.289, 2.46], [7.236, 10.163, 7.847], [1.193, 8.999, 7.438], [0.016, 1.086, 7.409], [0.882, 7.97, 10.408], [10.669, 3.558, 6.06], [4.578, 4.782, 0.567], [9.08, 0.836, 9.778], [7.635, 4.882, 6.607], [6.219, 9.127, 4.972], [9.103, 6.985, 10.646], [5.071, 5.556, 7.11]]}}, "structure_relaxed_by_dft": {"cubic_cell_side_angstrom": 10.766, "positions_angstrom": {"Ga": [[8.92, 0.596, 4.055], [4.253, 7.462, 2.363], [3.81, 0.382, 10.284], [9.597, 2.033, 8.366], [0.251, 7.852, 8.647], [3.834, 1.045, 5.788], [5.833, 8.876, 8.693], [8.52, 9.828, 9.437], [7.608, 8.996, 6.299], [4.341, 8.725, 5.225], [10.28, 8.109, 0.883], [10.509, 9.948, 6.681], [1.215, 4.681, 9.033], [2.217, 8.997, 0.403], [4.099, 10.654, 2.703], [1.023, 9.963, 3.438], [3.967, 6.208, 10.328], [6.835, 1.698, 1.734], [3.248, 3.548, 0.768], [0.267, 3.354, 1.106], [4.765, 5.595, 5.098], [6.284, 0.97, 8.032], [9.836, 3.388, 4.479], [7.958, 5.876, 5.143], [6.604, 5.918, 7.936], [9.372, 5.237, 9.786], [8.975, 5.546, 2.173], [9.579, 8.279, 4.024], [2.768, 9.904, 7.808], [3.683, 6.767, 7.487], [1.205, 2.393, 6.623], [9.687, 0.685, 0.744], [1.502, 1.971, 3.428], [6.797, 3.28, 9.485], [3.583, 2.646, 8.473], [6.68, 9.34, 3.103], [5.821, 5.024, 2.447], [4.422, 2.81, 3.621]], "In": [[6.752, 3.014, 6.015], [7.045, 7.248, 0.297]], "O": [[6.598, 2.053, 10.746], [10.708, 6.005, 8.602], [5.07, 10.751, 9.03], [2.323, 2.141, 5.16], [4.594, 1.062, 4.073], [5.56, 6.82, 9.579], [2.758, 6.005, 8.917], [2.372, 10.147, 9.629], [7.732, 2.308, 7.978], [2.327, 0.363, 3.024], [5.355, 3.024, 8.333], [3.725, 10.102, 0.987], [6.824, 7.696, 7.463], [8.597, 1.347, 2.143], [9.38, 9.649, 0.431], [6.966, 9.08, 10.159], [4.102, 8.5, 7.996], [8.489, 9.629, 3.27], [0.962, 9.019, 1.853], [3.341, 7.455, 0.769], [10.763, 0.758, 3.914], [6.006, 0.08, 2.241], [4.835, 3.726, 5.144], [9.582, 8.955, 8.149], [6.062, 7.926, 2.072], [3.863, 8.896, 3.434], [9.676, 4.535, 0.819], [3.317, 10.026, 5.952], [5.945, 3.155, 2.591], [2.108, 3.569, 7.856], [0.317, 3.374, 3.046], [8.905, 10.295, 5.747], [7.538, 4.967, 9.33], [7.262, 5.525, 1.481], [2.975, 1.149, 7.537], [10.271, 3.565, 9.198], [0.494, 1.576, 0.904], [3.617, 7.045, 5.602], [5.647, 1.274, 6.343], [9.033, 4.976, 3.93], [0.34, 8.945, 4.808], [6.396, 5.839, 4.204], [4.193, 5.759, 3.117], [2.991, 2.932, 2.469], [1.641, 4.274, 0.132], [3.471, 2.187, 10.292], [8.298, 2.273, 4.703], [8.623, 7.551, 5.405], [9.7, 7.228, 2.482], [7.215, 10.132, 7.834], [1.222, 8.89, 7.392], [0.068, 1.004, 7.331], [0.879, 7.919, 10.359], [10.586, 3.47, 6.107], [4.595, 4.78, 0.566], [9.093, 0.85, 9.71], [7.581, 4.865, 6.609], [6.177, 9.077, 4.956], [9.068, 6.955, 10.606], [4.995, 5.542, 7.084]]}}, "run_times": ["melt and quench on the learned potential PET-MAD-S 1.6 (with VASP's single points, to correct its pressure), 6 runs (100 atoms): 2,442 to 5,435 s each on 16 vCPUs (AMD EPYC, Intel Xeon).", "r²SCAN+rVV10 relaxation in VASP, 6 runs (100 atoms): 579 to 6,853 s each on 16 vCPUs (AMD EPYC, Intel Xeon).", "r²SCAN response to a field in VASP, 4 runs (100 atoms): 1,282 to 3,383 s each on 16 vCPUs (AMD EPYC, Intel Xeon).", "r²SCAN+rVV10 force constants in VASP, 4 runs (100 atoms): 1,182 to 1,715 s each on 16 vCPUs (AMD EPYC, Intel Xeon).", "r²SCAN+rVV10 elastic constants in VASP, 6 runs (100 atoms): 1,715 to 4,396 s each on 16 vCPUs (AMD EPYC).", "HSE06 levels in VASP, 4 runs (100 atoms): 382 to 957 s each on 16 vCPUs (AMD EPYC).", "r²SCAN optical spectrum in VASP, 4 runs (100 atoms): 1,150 to 6,360 s each on 16 vCPUs (AMD EPYC, Intel Xeon)."]}